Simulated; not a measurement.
{"fragment": "Hf(CH3)2(NH3)Cp2", "formula": "HfC12H19N", "abbreviations": {"Cp": "cyclopentadienyl, C5H5"}, "face": "HfN(100)", "about": "Part of a network of reactions for the thermal atomic layer deposition of HfN on itself. The slab was cut from the crystal at rev-vdW-DF2's lattice (a = 4.529 Å), and is 6.9 Å thick, with its lowest 50% of atoms held and Hf and N outermost. In rev-vdW-DF2 it had the lowest surface energy of 6 endings with the film's own formula, of 6 low-index faces that aren't polar, each in its smallest cell. In rev-vdW-DF2's tests of this slab with Cl, CO and an adatom, a finer k-mesh than the energies' moved an energy of adsorption by up to 0.02 eV (1.1%), a wider cell (where the site was the same) by 0.01 eV (0.6%), and more held layers by 0.07 eV (3.0%), where the percentages are of those energies' mean size. Its low work function can bring the program's warning of density in the vacuum, but 7.5 Å more vacuum moved the energies of NH₃, NH₂ and Br by at most 0.001 eV (0.1% of their binding). Vibrations are taken on a rigid slab, so by the reduced mass the stretch of a bond to one of its N, other than H's, can be a quarter or more too low.", "method": "Plane-wave PAW DFT. rev-vdW-DF2 made the structures and vibrations, from starts that learned potentials proposed, and r²SCAN+rVV10, optB88-vdW and RPBE are single points on those structures. optB88-vdW is close kin to rev-vdW-DF2, so their agreement shows little, and RPBE has no dispersion, so it binds large fragments too weakly. A star marks what is adsorbed. Each fragment is alone in its cell on a clean face, where a film that grows is crowded and rough. Energies are electronic, with no zero-point energy unless they say so. The slab is Hf60N60, with its lowest 60 atoms held, in a cell of 1.54 nm² by 27.5 Å, with a dipole correction. Its k-mesh is 2×2 shifted for structures and 3×3 shifted for energies, which are extrapolated from a Gaussian smearing of 0.2 eV. Each energy had a search for lower electronic states. rev-vdW-DF2's also tested for a magnet, and the other methods have spin only where it found one. Free molecules and solids were relaxed in rev-vdW-DF2 too, in cells and meshes of their own, and each method has one cutoff for them and the slab. Atoms count as bonded within 1.22 times the sum of their covalent radii plus 0.1 Å, and hollows of different stacking aren't told apart. Wavenumbers are with the slab held still, so by the reduced mass the stretch of a bond to one of its atoms is too low, by up to about half where that atom is much the lighter.", "search": "The learned potential PET-MAD relaxed 112 starts, which were made by docking it at random sites. It then tried 96 changes to the lowest. Another learned potential relaxed 144 more starts. DFT relaxed 5 of the proposed structures. Its state came from none of those searches' starts, but from a second search or a saddle's descent.", "known_errors": ["Against 9 binding energies of H, O and small molecules on Ru, Rh and Ir, derived from measurements, the mean absolute error was 0.33 eV (29% of the mean size) in rev-vdW-DF2, 0.49 (43%) in r²SCAN+rVV10, 0.33 (29%) in optB88-vdW and 0.29 (25%) in RPBE. In rev-vdW-DF2, all of them were too strong. RPBE's error is mostly that of NH₃ and two alkanes, which it binds too weakly or not at all. In rev-vdW-DF2, 7 differences between them of over 0.2 eV (0.61 on average) were 25% off, and 100% had the right sign. So rev-vdW-DF2 missed our pass mark (0.2 eV and 25%, with differences under 50% off and 85% right in sign). Trends between faces are barely tested. No measured case had a halogen, a precursor or a large ligand, or was on Mo or a compound.", "In all 26 whole reactions that were checked against tabulated enthalpies (of metal halides, carbonyls and RuO₄), all four methods put the way from the gaseous precursor to the film too far uphill, by a mean 1.6 to 1.9 eV a molecule (47% to 57% of the mean size). Their spread doesn't show this error, and how it's shared among the steps is unknown.", "A random 75 early fragments were searched again, about three times as hard and from another seed. In rev-vdW-DF2 that found a state over 0.1 eV lower (3% of a mean formation energy) in 6 of them, by at most 0.8 eV. The larger ones among them had had about 50 to 65 starts on PET-MAD, where later ones have 112."], "first_starts_that_became_something_else_on_PET-MAD": {"Hf(CH3)2Cp2* + NH3*": 20, "Hf(CH3)(NH3)Cp2* + CH3*": 10, "Hf(CH3)(NH2)Cp2* + CH4*": 1, "Hf(CH3)Cp2* + CH3* + NH3*": 1, "others": 1}, "formation_energy_eV": {"reaction": "Hf(solid) + 12 CH4(g) + NH3(g) → Hf(CH3)2(NH3)Cp2* + 16 H2(g)", "rev-vdW-DF2": 8.23, "r²SCAN+rVV10": 8.69, "optB88-vdW": 7.74, "RPBE": 13.19, "range": "5.45 eV, 58% of their mean size (0.95 eV without RPBE)", "signs": "agree"}, "in_rev-vdW-DF2": {"bonded": "Hf to 4 Hf and 1 N; C to 1 Hf (×8); H to 1 Hf (×2)", "bonds_to_the_slab_Å": {"Hf1–N(s)": [2.15], "Hf1–Hf(s)": [3.08, 3.08, 3.11, 3.11], "C2–Hf(s)": [2.54], "H3–Hf(s)": [2.31], "C6–Hf(s)": [2.54], "H8–Hf(s)": [2.31], "C14–Hf(s)": [2.8], "C16–Hf(s)": [2.35], "C18–Hf(s)": [2.82], "C20–Hf(s)": [2.35], "C22–Hf(s)": [2.81], "C28–Hf(s)": [2.8]}, "own_bonds_Å": {"Hf1–C2": 2.38, "Hf1–C6": 2.37, "C10–C12": 1.41, "C12–C14": 1.42, "Hf1–C16": 2.62, "C14–C16": 1.5, "Hf1–H17": 2.25, "C10–C18": 1.42, "C16–C18": 1.5, "Hf1–C20": 2.62, "Hf1–H21": 2.25, "C20–C22": 1.5, "C22–C24": 1.42, "C24–C26": 1.41, "C20–C28": 1.5, "C26–C28": 1.42, "Hf1–N30": 2.55}, "bader_charge_e": -1.78, "bader_charges_e": {"Hf1": 1.8, "C2": -0.59, "C6": -0.59, "C10": -0.12, "C12": -0.12, "C14": -0.21, "C16": -0.42, "C18": -0.21, "C20": -0.42, "C22": -0.21, "C24": -0.12, "C26": -0.12, "C28": -0.22, "N30": -1.06}, "work_function_eV": {"clean": 2.87, "with_it": 2.42}, "d_band_centre_of_the_bonded_atoms_when_clean_eV": 1.44, "largest_move_of_a_slab_atom_Å": 0.21, "wavenumbers_cm-1": "42 69 69 76 94 106 118 137 142 149 157 158 159 174 176 185 208 214 233 238 253 273 273 286 290 357 387 449 474 497 499 515 527 553 555 562 575 641 665 672 676 702 706 777 777 779 788 808 828 863 879 900 906 998 1020 1026 1027 1034 1046 1048 1052 1105 1108 1176 1191 1194 1224 1233 1332 1334 1366 1368 1370 1374 1376 1380 1399 1400 1596 1607 2624 2640 2806 2807 2886 2887 2931 2933 3059 3060 3061 3064 3094 3103 3111 3120 3304 3407 3430", "poses_and_their_eV_above_it_on_the_structures_mesh": [["Hf to 4 Hf and 1 N; C to 1 Hf (×8); H to 1 Hf (×2)", 0.0], ["H to 1 Hf; C to 1 Hf (×2)", 1.54], ["C to 1 Hf (×2); H to 1 Hf", 1.54], ["C to 1 Hf (×2)", 1.76]], "structure_Å": "Hf1 0.00 0.00 2.08; C2 -2.00 1.19 2.55; H3 -2.84 1.75 2.06; H4 -1.57 1.96 3.22; H5 -2.53 0.46 3.18; C6 1.99 -1.20 2.55; H7 2.47 -0.46 3.22; H8 2.88 -1.68 2.06; H9 1.59 -2.02 3.18; C10 -1.90 -4.53 2.62; H11 -1.79 -5.59 2.83; C12 -3.11 -3.80 2.61; H13 -4.10 -4.21 2.83; C14 -2.83 -2.44 2.37; H15 -3.52 -1.62 2.58; C16 -1.34 -2.23 2.36; H17 -1.00 -1.63 3.26; C18 -0.83 -3.63 2.38; H19 0.22 -3.86 2.59; C20 1.33 2.23 2.36; H21 0.98 1.65 3.26; C22 2.82 2.44 2.37; H23 3.51 1.62 2.58; C24 3.11 3.81 2.62; H25 4.09 4.21 2.83; C26 1.89 4.54 2.61; H27 1.79 5.60 2.83; C28 0.82 3.64 2.36; H29 -0.23 3.87 2.58; N30 -0.01 -0.04 4.63; H31 0.32 -0.93 5.00; H32 0.57 0.69 5.06; H33 -0.96 0.10 4.99; Hf(s) 1.95 -1.17 0.01; Hf(s) -1.20 -2.00 0.02; Hf(s) -1.95 1.17 0.01; Hf(s) 1.20 2.00 0.02; N(s) 0.00 0.00 -0.07; Hf(s) -4.23 -2.73 -0.04; Hf(s) -0.42 -5.02 -0.04; Hf(s) 4.23 2.73 -0.04; Hf(s) 0.42 5.02 -0.04"}, "notes_on_the_results": {"doubts": ["It has a ring that lies on the slab, and holds its Hf by only one carbon, so it's well on the way to splitting."]}, "run_times": ["a search for a fragment's poses with the learned potential PET-MAD (153 atoms): 1,549 s on 16 vCPUs (AMD EPYC).", "relaxations with a learned potential, and not DFT (153 atoms): 43 s on one shared H100.", "rev-vdW-DF2 relaxation of a slab, 6 runs (120 to 153 atoms): 125 to 7,561 s each on 16 vCPUs (AMD EPYC, Intel Xeon).", "a run of the DFT code that needed more memory, 2 runs (120 to 153 atoms): 260 to 345 s each on 16 vCPUs (AMD EPYC).", "rev-vdW-DF2 single point on a slab, with a search for lower electronic states, 2 runs (120 to 153 atoms): 658 to 1,102 s each on 32 vCPUs (AMD EPYC, Intel Xeon).", "r²SCAN+rVV10 single point on a slab, with a search for lower electronic states, 2 runs (120 to 153 atoms): 684 to 994 s each on 16 vCPUs (AMD EPYC, Intel Xeon).", "optB88-vdW single point on a slab, with a search for lower electronic states, 2 runs (120 to 153 atoms): 323 to 477 s each on 16 vCPUs (Intel Xeon).", "RPBE single point on a slab, with a search for lower electronic states, 2 runs (120 to 153 atoms): 226 to 675 s each on 16 vCPUs (Intel Xeon).", "rev-vdW-DF2 single point on a slab, with a search for lower electronic states (120 atoms): 122 s on 16 vCPUs (AMD EPYC).", "rev-vdW-DF2 force constants of an adsorbate by finite differences in the DFT code, 6 runs (153 atoms): 1,151 to 2,093 s each on 16 vCPUs (AMD EPYC)."]}